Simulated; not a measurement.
{"formula": "CuMn3Cr8S16", "space_group": "R3m", "property": "band gap", "method": {"name": "HSE06, without phonons or spin–orbit coupling", "program": "dft", "known_error": "In our tests HSE06 and r²SCAN disagreed on which magnets are half-metals, as on Co₂MnSi and Co₂FeSi, and we have no test of one spin's gap against measurement."}, "notes": ["HSE06 exaggerates a metal's splitting of the spins, and can make a half-metal of one that really has no such gap, or no moments.", "The calculation keeps the crystal's symmetry, so it could miss a gap that needs orbitals or charges to order, or atoms to pair.", "The remaining notes are on the crystal's structure and ground state.", "Without a U, r²SCAN can turn an insulating sulfide or selenide with moments into a metal, as r²SCAN did GaV₄S₈ in our tests, though most such metals had no gap in HSE06 either.", "r²SCAN can give a metal moments that are too large, or that the real one lacks, and can choose the wrong order."], "caution": "The crystal's structure or ground state is in some doubt; see the notes after the results.", "values": {"band_gap_eV": 0.0, "gap_of_one_spin_eV": 2.64}, "structure": {"cell": {"a": 7.116, "c": 34.762}, "sites": [["Cu", "3a", 0, 0, 0.0001], ["Mn", "3a", 0, 0, 0.1248], ["Mn", "3a", 0, 0, 0.4997], ["Mn", "3a", 0, 0, 0.6247], ["Cr", "3a", 0, 0, 0.3141], ["Cr", "3a", 0, 0, 0.8121], ["Cr", "9b", 0.1655, 0.8345, 0.3943], ["Cr", "9b", 0.1654, 0.8346, 0.8969], ["S", "3a", 0, 0, 0.1933], ["S", "3a", 0, 0, 0.4314], ["S", "3a", 0, 0, 0.6922], ["S", "3a", 0, 0, 0.9339], ["S", "9b", 0.1524, 0.8476, 0.7685], ["S", "9b", 0.1523, 0.8477, 0.2696], ["S", "9b", 0.1768, 0.8232, 0.0219], ["S", "9b", 0.1811, 0.8189, 0.5229]], "relaxed_in": "r²SCAN", "starting_structure": "a calculated one from the Materials Project"}, "ground_state": {"method": "r²SCAN", "program": "dft", "energy_above_hull_meV_per_atom": 5, "band_gap_eV": 0.0, "magnetic_order": "ferromagnetic", "kind_of_order_is_decided_in_this_method": false}, "notes_on_the_results": {"notes": ["It is a half-metal in HSE06: the minority spin has a gap of 2.64 eV, with the Fermi level about 0.5 eV above the gap's lower edge.", "In r²SCAN it is a half-metal too.", "The remaining notes are on the crystal's structure and ground state.", "The magnetic order is undecided, since the lowest states are too close to rank with confidence.", "The Mn ions lie on a symmetry axis and, by a rough count from the net moment, may have their d level partly filled, and no run started from a Jahn–Teller distortion that alternates from ion to ion. So r²SCAN could have missed a gap that needs such a distortion, or an order of the orbitals or charges.", "The ground state's Fermi level lies about 0.2 eV below a gap of about 1.0 eV, with 1 hole between them for every 28 atoms."]}, "run_times": {"this_property": ["HSE06 single point with band energies, 2 runs (28 atoms, 32 k-points, bands at 6 k-points, spin-polarised): 9.2 to 11 min each on 32 vCPUs (AMD EPYC).", "PBEsol+U single point, 6 runs (28 atoms, 4 k-points, spin-polarised): 14 to 25 s each on 4 vCPUs (AMD EPYC), summing to 2.1 min.", "PBEsol+U search for the lowest filling of the orbitals (28 atoms, 4 k-points, spin-polarised, light settings): 20 s on 4 vCPUs (AMD EPYC).", "Together these used 11 vCPU-hours."]}}